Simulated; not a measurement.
{"formula": "Ba4Cu3Ga", "space_group": "Pmm2", "property": "orbital make-up of the electronic states", "method": {"name": "r²SCAN, with Löwdin's projections of the states", "program": "our DFT code", "known_error": "In our tests on 61 crystals, our DFT code and VASP agreed within 0.05 eV on a centre and 1 point on a share nine times in ten, but another choice of orbitals often changes a share by 10 to 60% of itself, and typically moves a centre by 0.1 eV, or by 0.3 for an early metal's d and 0.7 for a metal's p."}, "notes": ["Our DFT code projects the states on free atoms' orbitals, made orthogonal by Löwdin's method, and our own script averages over energy, so counts and shares are approximate.", "A shell's centre is the mean energy of the middle 80% of its filled states, over all its element's atoms, and its marks are the means around their 10% and 90% points. Its count includes its share of the bonds, so a formally empty shell has one too.", "Energies are from the Fermi level, and states are counted down to −12 eV, or −17 for Ba 5p, Ga 4s and Ga 4p. A shell may have gaps between its marks, so its centre is a mean and needn't be a level. Weight in a distant band can pull a mark far out, and the centre too.", "Densities of states are of both spins, and are converged to about 5%, except beside narrow peaks and in dips. Those at the Fermi level are averaged over about 0.1 eV, so beside a steep edge they take in its tail.", "The rest of the states lies in shells that aren't named, such as most elements' outer s, or in no orbital, as between the atoms. Most metals' empty p shells aren't projected on, so their neighbours' counts and shares take in part of that weight.", "The empty d shell of Ba is projected on for the shares, and not for the counts.", "The d shell of Ba is wide enough to take in part of the neighbours' states, so its weight at the Fermi level can be too high.", "These states are calculated without spin–orbit coupling, which would split Ba 5p."], "values": {"filled_shells": {"Ba 5p": {"electrons_per_atom": 6.0, "centre_eV": -14.27, "lower_mark_eV": -14.7, "upper_mark_eV": -14.0}, "Cu 3d": {"electrons_per_atom": 9.8, "centre_eV": -2.81, "lower_mark_eV": -3.2, "upper_mark_eV": -2.3}, "Ga 4s": {"electrons_per_atom": 1.6, "centre_eV": -5.77, "lower_mark_eV": -6.6, "upper_mark_eV": -2.2}, "Ga 4p": {"electrons_per_atom": 3.3, "centre_eV": -1.25, "lower_mark_eV": -4.6, "upper_mark_eV": -0.2}}, "states_at_the_fermi_level_per_eV_per_atom": 0.87, "mean_states_per_eV_per_atom_in_ranges_from_the_fermi_level": {"−1.5 to 0 eV": 0.56, "−0.3 to 0 eV": 0.91, "0 to 0.3 eV": 0.84, "0 to 1.5 eV": 1.01}, "shares_at_the_fermi_level_percent": {"Ba 5d": 60, "Ga 4p": 14, "Cu 3d": 4, "the rest": 21}, "states_at_the_fermi_level_per_eV_per_atom_of_its_element": {"Ba 5d": 1.04, "Cu 3d": 0.098, "Ga 4s": 0.014, "Ga 4p": 0.99}}, "structure": {"cell": {"a": 4.598, "b": 5.006, "c": 11.285}, "sites": [["Ba", "1a", 0, 0, 0], ["Ba", "1b", 0, 0.5, 0.508], ["Ba", "1c", 0.5, 0, 0.7068], ["Ba", "1d", 0.5, 0.5, 0.216], ["Cu", "1a", 0, 0, 0.3203], ["Cu", "1b", 0, 0.5, 0.8145], ["Cu", "1c", 0.5, 0, 0.4023], ["Ga", "1d", 0.5, 0.5, 0.8989]], "relaxed_in": "r²SCAN", "starting_structure": "a calculated one from the Alexandria database"}, "ground_state": {"method": "r²SCAN", "program": "our DFT code", "energy_above_hull_meV_per_atom": 66, "magnetic_order": "none", "kind_of_order_is_decided_in_this_method": false}, "notes_on_the_results": {"notes": ["Within 1.5 eV of the Fermi level the density of states, per eV and atom and averaged over about 0.1 eV, is highest (1.58) at +1.30 eV. Within 1.5 eV of the Fermi level it is lowest (0.18) at −1.20 eV."]}, "run_times": {"this_property": ["Our DFT code, r²SCAN single point with density of states, 2 runs (8 atoms, 224 k-points, 1,092-point k-mesh for the density of states): 52 to 66 s each on 16 vCPUs (AMD EPYC).", "Of these, the runs added for the analysis of the shells (methods run: r²SCAN) used 14 vCPU-minutes.", "Of these, the runs added for the analysis of the Fermi level (methods run: r²SCAN) used 18 vCPU-minutes.", "A calculation may also rest on runs that weren't added for it."]}}